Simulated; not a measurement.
{"formula": "Ba2TeSe", "space_group": "R-3m", "property": "dielectric response", "method": {"name": "r²SCAN perturbation theory for the field, and r²SCAN+rVV10 finite displacements for the vibrations, at 0 K", "program": "dft", "known_error": "In our tests against measurements, in r²SCAN, electronic permittivities of main-group and closed-shell compounds were typically 4% too high (65 crystals), and static ones under 20 were 4% off (85, mostly measured at room temperature)."}, "notes": ["The indices and the reflectance, at normal incidence, hold well below the gap and above the vibrations, and the polarisability is by Clausius and Mossotti's relation. A single permittivity is a mean over directions, and the single index and the reflectance follow from the mean electronic permittivity. The principal indices are listed lowest first, and the birefringence is their spread.", "Tensors have x along a and y in the plane of a and b, and a Born tensor is that of the atom at its site's listed position, with a row for each direction of the field.", "The listed frequencies are harmonic, at Γ and transverse, with each degenerate set given once. Stability away from Γ wasn't calculated.", "The values leave out spin–orbit coupling.", "The remaining notes are on the crystal's structure and ground state.", "The gap in r²SCAN+rVV10 is typically 20 to 30% too narrow, by our tests.", "With spin–orbit coupling a gap in r²SCAN+rVV10 is usually too narrow, so it needn't be nearer the real one than the gap without."], "values": {"static_permittivity": 11.6, "electronic_permittivity": 5.14, "ionic_permittivity": 6.51, "refractive_index": 2.27, "principal_refractive_indices": [2.262, 2.269, 2.269], "birefringence": 0.007, "reflectance_below_the_gap": 0.15, "electronic_polarisability_Å3_per_formula_unit": 21.8, "static_permittivity_tensor": [[11.7, 0, 0], [0, 11.7, 0], [0, 0, 11.6]], "electronic_permittivity_tensor": [[5.15, 0, 0], [0, 5.15, 0], [0, 0, 5.12]], "born_charges_e": [{"site": "Ba", "mean": 2.54, "tensor": [[2.53, 0, 0], [0, 2.53, 0], [0, 0, 2.55]]}, {"site": "Te", "mean": -2.45, "tensor": [[-2.44, 0, 0], [0, -2.44, 0], [0, 0, -2.46]]}, {"site": "Se", "mean": -2.63}], "infrared_active_frequencies_cm-1": [91, 104, 106, 120], "permittivity_that_each_adds": [0.59, 1.95, 3.77, 0.2], "other_optical_frequencies_cm-1": [74, 122], "highest_polar_longitudinal_frequency_cm-1": 159}, "structure": {"cell": {"a": 4.81, "c": 23.646}, "sites": [["Ba", "6c", 0, 0, 0.2451], ["Te", "3a", 0, 0, 0], ["Se", "3b", 0, 0, 0.5]], "relaxed_in": "r²SCAN+rVV10", "starting_structure": "a calculated one from the Alexandria database"}, "ground_state": {"method": "r²SCAN+rVV10", "program": "dft", "energy_above_hull_meV_per_atom": 12, "magnetic_order": "none"}, "notes_on_the_results": {"notes": ["Of the 6.51 that the ions add to the mean permittivity, 3.77 comes from the vibration at 106 cm⁻¹ (kinetic energy 65% Se and 32% Ba), 1.95 from that at 104 cm⁻¹ (46% Te, 42% Ba and 12% Se) and 0.59 from that at 91 cm⁻¹ (70% Te, 19% Se and 11% Ba). The polar vibrations' mean frequency, weighted by what each adds and taken over inverse squares, is 104 cm⁻¹.", "The lowest optical vibration's kinetic energy is 100% Ba, and the highest one's 100% Ba.", "The structure's symmetry forbids piezoelectricity."]}, "run_times": {"this_property": ["r²SCAN+rVV10 finite-difference Γ-point phonons with their ground state (4 atoms, 108 k-points): 11 s on 16 vCPUs (AMD EPYC).", "r²SCAN DFPT permittivity and Born charges with their ground state (4 atoms, 108 k-points, further k-points of its own for the field's response): 23 s on 4 vCPUs (AMD EPYC).", "Together these used 4.5 vCPU-minutes."]}}